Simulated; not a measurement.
{"formula": "BaO2", "space_group": "C2/c", "property": "point defect", "of": {"defect": "N on O's site"}, "method": {"name": "r²SCAN supercell at one k-point, searched from several starting structures in PBEsol, relaxed in VASP, given its energies by single points in our DFT code, corrected for its size, and set against HSE06's band edges", "program": "VASP 6.6.1 for the supercells' structures, with our DFT code for their energies, our DFT code for the band edges and the permittivity, and pydefect 0.10.1 for the correction", "known_error": "Twenty-four acceptors' levels were 0.26 eV from measured ones on average, and mostly too deep; formation energies were 0.5 eV off for Schottky and Frenkel pairs, nearly all in halides, and a like calculation of neutral oxygen vacancies was 0.8 eV off. All those tests but the oxygen vacancies' had VASP's energies for the supercells, and not our DFT code's. The cells weren't relaxed again in our DFT code, which would usually change the energies only slightly. A capture's relaxation and emission peak are more sensitive to that."}, "notes": ["Charges from +1 to −1 were calculated, in a supercell of 54 atoms whose images lie 9.5 Å apart. There, at one mean-value k-point, away from Γ, VASP relaxed twelve defect structures with PBEsol, and then, with r²SCAN, the best at each charge that the defect held. A relaxation stops, often at its first step in the second functional, once it is predicted to gain under 4 meV more in the first or 8 meV in the second, and that gain is counted. One that runs out of steps may have up to 50 meV left. The size correction (after Kumagai and Oba) uses a static permittivity of 13.2 to 19.2 by axis.", "The remaining notes are on the crystal's structure and ground state.", "The gap in r²SCAN is typically 20 to 30% too narrow, by our tests."], "caution": "Some of these results are doubtful; see the notes after them.", "structure": {"cell": {"a": 6.978, "b": 4.308, "c": 6.764, "beta": 101.95}, "sites": [["Ba", "4e", 0, 0.1712, 0.25], ["O", "8f", 0.1882, 0.371, 0.9433]], "relaxed_in": "r²SCAN", "starting_structure": "a calculated one from the Alexandria database"}, "values": {"host_band_gap_eV": 4.99, "stable_charges": [1, 0, -1], "transition_levels": [{"charges": "+1/0", "above_valence_band_eV": 1.44, "below_conduction_band_eV": 3.55}, {"charges": "0/-1", "above_valence_band_eV": 2.86, "below_conduction_band_eV": 2.13}], "formation_energy_with_fermi_level_at_valence_band_top_eV": {"+1": null, "0": 2.05, "-1": 4.91}, "formation_energy_with_fermi_level_in_mid_gap_eV": 2.05, "growth_for_these_energies": {"chemical_potentials_from_elements_at_0_K_eV": {"N": -1.03, "O": -0.65}, "in_equilibrium_with": ["N₂ gas at 1000 K and 1 bar", "solid BaO from the Materials Project"]}, "unpaired_electrons": {"+1": null, "0": 1, "-1": 0}, "capture_of_a_carrier": {"charge_before": -1, "captures": "hole", "zero_phonon_line_eV": 2.86, "relaxation_energy_eV": 1.35, "mean_phonon_energy_meV": 75, "huang_rhys_factor": 17.9, "classical_barrier_to_nonradiative_capture_eV": 0.42, "emission_peak_if_radiative_eV": 1.51, "emission_width_at_300_K_eV": 0.79}}, "ground_state": {"method": "r²SCAN", "program": "our DFT code", "energy_above_hull_meV_per_atom": 32, "magnetic_order": "none"}, "notes_on_the_results": {"notes": ["Aligned by the mean electrostatic potential, HSE06's valence-band top lies 0.82 eV below r²SCAN's, and its conduction-band bottom 0.34 eV above r²SCAN's, whose gap is 3.83 eV with the supercell's settings. Unless it is said below, a deep level stays put while those edges move, so its depth changes by that edge's shift.", "The formation energies and levels are from single points in our DFT code with r²SCAN, at the same k-point, on the structures that VASP relaxed: the perfect cell's and the defect's at charges of +1, 0 and −1. The elements' energies are our DFT code's too, as the chemical potentials are. The structures, the spins, the orbitals that decide which states count and the relaxation that follows a capture are VASP's. So are r²SCAN's own gap and band edges above, and the energy by which the perfect crystal traps a carrier, which therefore compares only roughly with the energies here.", "At a charge of −1, it has 2 O at 1.45 Å, where O had 1 O at 1.46 Å, and lies 0.3 Å off the site, and one O atom has moved 2.0 Å towards the defect's site. At a charge of 0, with one unpaired electron and 75% of the atoms' spin on one N and one O, it has 2 O at 1.35 Å, where O had 1 O at 1.46 Å, and one O atom has moved 2.1 Å towards the defect's site. At a charge of +1, it has 2 O at 1.27 Å, where O had 1 O at 1.46 Å, and one O atom has moved 2.2 Å towards the defect's site.", "By these energies the crystal can't form from O₂ at 1000 K and 1 bar (−1.10 eV for O), so the growth that needs the least of that gas is taken, whether or not it is the best.", "At a charge of −1 the defect can capture a hole from the valence-band top, which frees 2.86 eV. The atoms then move, by 3.6 amu^½ Å in mass-weighted distance, and give 1.35 eV to phonons, so the emission peaks at 1.51 eV. Of that relaxation, 0.45 eV is the correction for the cell's size, mostly for the ions' polarisation beyond it. The motion and its forces are only those within the cell. By the forces that set off that motion, the phonons' mean energy is 75 meV, and so the Huang–Rhys factor is 18. That makes the band 0.75 eV wide at half its height in the cold, and 0.79 eV at 300 K. The two states' parabolas cross 0.42 eV up, which is the classical barrier to capture without light. Any error in HSE06's gap passes into these energies. Stiff modes rule the phonons' mean energy, so the Huang–Rhys factor is a lower bound. The hole is taken from its band's edge, though by this method it first traps itself in this crystal, by 0.92 eV, which would lower the zero-phonon line by as much. In our tests in GaN, this method's emission peaks were 0.15 to 0.9 eV too low.", "With the Fermi level less than 0.08 eV below the conduction-band bottom its energy is below zero, so it would form until it had pushed the Fermi level back.", "By this method, the last electron at a charge of −1 is bound hardly more deeply, if at all, than one that traps itself in the perfect crystal, which gains perhaps 2.62 eV with its self-interaction avoided. So it may belong or pass to the host, and that charge may not be stable. Only the nearest neighbours are listed, so longer bonds may be left out. HSE06 often makes so wide a gap too narrow, by a few tenths of an eV or, in the widest, by over 2 eV, so levels may lie further from one edge or both than is given, and one just inside the true gap may be missed. The edges' error also passes into the formation energies of charged states, and of those with a shallow or localised carrier.", "With two or more holes, this defect may have a lower structure than the search found, since the atoms around it can then bond or move in more ways than were tried. So the values that this is likeliest to change aren't given, and the others are for the structures that were found.", "The remaining notes are on the crystal's structure and ground state.", "The crystal lies 32 meV per atom above another structure of this formula, a measured one (COD 9013413) in space group I4/mmm."]}, "run_times": {"this_property": ["Our DFT code, r²SCAN single point (6 atoms, 96 k-points): 5 s on 4 vCPUs (AMD EPYC).", "Our DFT code, HSE06 single point with band energies (6 atoms, 63 k-points, bands at 3 k-points): 26 s on 16 vCPUs (AMD EPYC).", "Our DFT code, r²SCAN single point with band energies (6 atoms, 196 k-points, bands at 4 k-points): 9 s on 4 vCPUs (AMD EPYC).", "Our DFT code, r²SCAN DFPT Γ-point phonons, permittivity and Born charges with their ground state (6 atoms, 96 k-points, further k-points of its own for the field's response): 13 s on 16 vCPUs (AMD EPYC).", "pydefect, finite-size charge corrections, 12 runs: 2 to 3 s each on 4 vCPUs, summing to 26 s.", "Our DFT code, r²SCAN single point, 4 runs (54 atoms, 1 k-point): from 18 s to 35 s (spin-polarised) on 4 vCPUs (Intel Xeon), summing to 96 s.", "Its runs, timed or not, include those on the perfect crystal, and any on an element, but not those behind its hull of competing phases."]}}